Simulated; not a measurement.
{"formula": "Pd8AgGa2", "space_group": "C2/m", "property": "plasma frequency and Fermi velocity", "method": {"name": "r²SCAN", "program": "The DFT code and BoltzTraP2 26.3.1", "known_error": "In our tests on 28 metals, its plasma frequencies missed the measured ones by 13% in the median and were mostly too high, most of all in the magnets Fe and FeSn, at 1.7 and 2.6 times the measured."}, "notes": ["BoltzTraP2 interpolated the bands from 2806 irreducible k-points. The sums over the Fermi surface are at 300 K, without spin–orbit coupling. The plasma frequency is Drude's, unscreened. All electrons are taken to have one mean free path λ, which isn't calculated. Correlations that make electrons heavier are left out."], "values": {"plasma_frequency_eV": 5.05, "rms_fermi_velocity_1e5_m_per_s": 5.93, "resistivity_times_mean_free_path_1e-16_ohm_m2": 12.0, "lowest_plasma_frequency_eV": 4.4, "highest_plasma_frequency_eV": 5.84, "resistivity_times_mean_free_path_along_best_axis_1e-16_ohm_m2": 8.46, "resistivity_times_mean_free_path_along_worst_axis_1e-16_ohm_m2": 16.3}, "structure": {"cell": {"a": 17.477, "b": 2.869, "c": 6.873, "beta": 104.61}, "sites": [["Pd", "4i", 0.0947, 0, 0.7246], ["Pd", "4i", 0.1801, 0, 0.4394], ["Pd", "4i", 0.3425, 0, 0.922], ["Pd", "4i", 0.4552, 0, 0.6394], ["Ag", "2a", 0, 0, 0], ["Ga", "4i", 0.2816, 0, 0.2302]], "relaxed_in": "r²SCAN", "starting_structure": "a calculated one from the Alexandria database"}, "ground_state": {"method": "r²SCAN", "program": "dft", "energy_above_hull_meV_per_atom": 60, "magnetic_order": "none"}, "notes_on_the_results": {"notes": ["The plasma frequency is 5.84 eV along b, 4.79 at 3° from c and 4.40 at 3° from the normal to the bc plane, with a root mean square of 5.05. On their own k-mesh, these sums have 0.42 states per eV and atom at the Fermi level.", "The resistivity times λ is 8.46 × 10⁻¹⁶ Ω m² along b, 14.2 at 2° from c and 16.3 at 2° from the normal to the bc plane, with a harmonic mean of 12.0."]}, "run_times": {"this_property": ["r²SCAN single point with band energies, 11 runs (11 atoms, 320 k-points): from 18 s (bands at 523 k-points) to 41 s (bands at 702 k-points) on 16 vCPUs (Intel Xeon), summing to 5.5 min.", "BoltzTraP2, band interpolation and Boltzmann transport, 4 runs (11 atoms, 12 bands): from 7 s (138 irreducible k-points) to 42 s (2,806 irreducible k-points) on 4 vCPUs (AMD EPYC), summing to 69 s.", "Together these used 93 vCPU-minutes."]}}